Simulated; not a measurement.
{"film": "amorphous In–Ge oxide (In:Ge = 5:1)", "defect": "an oxygen vacancy", "series": "Oxygen vacancies in amorphous In–Ge oxide (In:Ge = 5:1), from site to site", "method": "Plane-wave PAW DFT in our DFT code, at the one k-point (¼, ¼, ¼) and at the film's own fixed lattice. r²SCAN found the structures, with the middle of a smooth cutoff at 330 eV in the searches and then at 540 eV. HSE06, DD-PBE0 and HISS are single points at those structures, at 510 eV. DD-PBE0 has 1/ε∞ = 0.26 of exact exchange, by the film's calculated ε∞, and HISS is a double range-separated hybrid. An even number of electrons was relaxed without spin, and then tested for a lower magnetic state in r²SCAN, but in the hybrids only at saddles with a narrow gap. \"HSE06, relaxed\" is no single point, but has each structure converged again in HSE06. At each charge DFT relaxed starting structures about the site, and for a full shell that stayed there a learned potential proposed more. The lowest form at the site was taken, which needn't be the lowest in the cell. Where hops were searched, it then settled, step by step, into any lower minimum that it reaches with its electrons kept, either over less than 0.2 eV or, if that minimum is no hop away, by a way no higher than its lowest hop. Values are for the settled form unless they say otherwise. A vacancy lies at that O site of the perfect film which is left over when all O are matched to those by the least movement, so it can move while trapped electrons stay on some of the same metals. An ionised one often settles at another site, and its main level then includes that move. Annealing, which wasn't done, would let an ionised one find lower sites and the glass close up further about it, and so raise its levels. Where no other start held two electrons, some moved metals or an O by 1 to 3 Å to make room for them, and how fast such a form arises is unknown. A formation energy has the Fermi level at the conduction edge, counts O from ½O₂ and H from ½H₂ at rest, and has Kumagai and Oba's correction for a charge's images. A level (q/q′) is the Fermi level at which those charges tie. Levels are counted from the same method's conduction edge in the perfect cell, with its atoms at rest, so a negative one is in the gap and a positive one in the band. That edge is at Γ, from a 2×2×2 mesh. Electrons that spread over more than a quarter of the atoms are the band's, and give no value. Atoms' shares and charges, lengths and harmonic wavenumbers are r²SCAN's. A free energy adds the ideal gas and three modes for each atom that comes or goes, and no other change in the film's vibrations or edges. To see whether the glass itself had relaxed, each full shell's form was undone, with any missing O put back in the best of up to 25 holes. A form one hop away wasn't, and may include such a gain. It's the end of one of the lowest few hops, and others may end lower. A metal counts as bonded to O and to H within 2.65 and 2.45 Å for In and 2.35 and 2.1 Å for Ge. A bond to O is broken or made if it passes that by 0.15 Å on both sides. Coordinates are in Å from the O, the vacant site, the H or the middle of two H.", "film's_making": "The film is modelled by 6 cubic and periodic cells of 155 atoms, with no surface and no hydrogen of their own. They're fully oxidised (In at +3, Ge at +4), so no cation dopes them, and they have no carriers. A learned potential cooled each from a melt, at 30 K/ps from 1,900 to 700 K, at no pressure. Its cations began mixed at random, and cells so small can't show whether they would separate. 1 more of this film's cells was dropped for beginning to crystallise. r²SCAN relaxed the cells to zero pressure, though a cube keeps a shear stress, mostly of 1 to 2 GPa, and aged them: it put a vacancy (neutral, and +2) or a proton at each O, or a hydride beside each metal atom, relaxed, undid that and relaxed again, and kept forms that were over 0.04 eV lower with no O–O or metal–metal bond. A wider search can still find lower ones. A sputtered or ALD film isn't made so, and its structure may differ.", "known_errors": "A random sample of defects was repeated, across some tens of amorphous oxides of In or Sn with various other cations. At the same structures, 34 r²SCAN levels differed in VASP by 0.03 eV, and 70 formation energies by 0.05 (root mean squares; 2 and 4% of the gap). From each method's conduction edge, 136 levels lay on average 0.53 eV higher in r²SCAN than in the RPA with G₀W₀'s edge, and 0.38 higher in HSE06 (20 and 14% of G₀W₀'s gap). DD-PBE0's and HISS's differed from the RPA's by 2 and 4% of it (root mean squares), though their gaps are 19 and 23% wider. None of those was a one-electron level, or that of a hydroxyl's own search. The following tests are of the same methods in amorphous In–Ga–Zn oxides, and not in this film. At 34 sites r²SCAN's search was repeated with twice the effort and another seed. Of their 60 forms, 49 kept their energy within 0.05 eV. Seven came out lower, by up to 0.4 eV (about 30% of r²SCAN's gap), and four higher, by up to 0.75. Forms in five compositions were relaxed again in cells eight times as large, in r²SCAN at the lower cutoff and with no new search. Some bare vacancies then gave their electrons to the band, and fell by 0.4 to 1.5 eV (30% of r²SCAN's gap or more), so the small cell can hold forms that a film wouldn't. They were all three neutral ones whose filled level lay within 0.3 eV of the conduction edge, three of 13 from there to 0.7, and seven of nine at +1 within 0.6, but none of 13 deeper forms. With electrons kept at the defect, 39 levels moved by 0.05 eV (root mean square; 4% of that gap), and 81 formation energies by 0.06, but 20 others, in which more than five atoms move over 0.5 Å, by 0.18 (15%). Where the ionised vacancy barely stays at its site, how far it settles depends on the search. ", "lab_check": "Nothing that this method gives for defects in this film has been checked against measurements. Against six measured amorphous oxides with Sn or Mg, HSE06's gaps were on average 31% too narrow, and HISS's and DD-PBE0's 12 and 15% off (root mean squares). What follows is of the same method in oxides of In, Ga and Zn alone. We found no measured thermodynamic level or formation energy of this defect in an amorphous film, so those and their trends with composition are unchecked. In crystalline ZnO, each method makes the vacancy deep, with no stable +1 charge, as is observed. Its filled level's depth there was 32% (1.0 eV) less than its absorption peak's energy in HSE06, which misses our bar of 0.8 eV, and 9 to 11% less in DD-PBE0 and HISS. With no bar set, 53 neutral vacancies' filled levels in amorphous InGaZnO₄ were compared with the mean optical depths of states in two sorts of transistor, which were put down to vacancies only by comparison with DFT. On average HSE06's were 17 and 31% too shallow, DD-PBE0's 36 and 13% too deep, and HISS's within 15%. HSE06's gap of amorphous InGaZnO₄ is 21% under measured ones, and DD-PBE0's and HISS's are 8 to 9% over.", "cell": {"atoms": "In50 Ge10 O95", "side_Å": 12.67, "film's_density_g/cm³": 6.45}, "site": "cell 4, site 139 (In2Ge), an O that was chosen at random, apart from its cell's others", "that_O_in_the_perfect_film": {"its_metals_(and_how_many_O_each_has)": "Ge at 1.77 Å (4 O), In at 2.04 Å (4 O), In at 2.28 Å (6 O)", "Bader_charge_e": -1.27, "electron's_potential_energy_over_the_mean_at_O_eV": -0.46, "atoms_within_3.5_Å_xyz": "O 0.00 0.00 0.00; Ge 1.72 0.34 -0.25; In -0.78 -0.43 1.84; In -1.67 0.20 -1.53; O 1.76 2.09 -0.56; O -2.73 0.94 0.27; O 2.69 -0.43 1.01; O 0.99 -2.75 -0.12; O 2.38 -0.17 -1.78; O -2.30 -1.76 -0.67; O -1.21 2.23 -1.56; O -0.57 -1.05 -2.82; O -0.43 2.47 1.80; O 0.81 -0.60 3.15"}, "cell's_gap_eV": {"r²SCAN": 1.29, "HSE06": 2.28, "DD-PBE0": 3.07, "HISS": 3.24, "HSE06, relaxed": 2.34}, "calculated_static_permittivity_in_the_correction": 15.0, "charges": [{"charge": "+2", "starting_structures": "29, of which 4 went to another place or bonding", "film's_change": {"furthest_move": "O by 1.50 Å", "move_over_0.5_Å": "9 O, 3 Ge and 3 In", "bonds_broken": "7 In–O and 1 Ge–O", "bonds_made": "8 In–O and 1 Ge–O"}, "atoms_within_3.5_Å_xyz": "O 1.06 1.15 0.31; In -0.48 0.17 1.56; O -1.51 -1.03 0.12; In -1.93 0.37 -1.74; Ge 2.59 0.43 -0.13; O -0.94 2.13 -1.41; O -0.74 -1.11 -2.63; O 1.22 -2.78 -0.15; O 0.88 -0.62 2.89; O -0.64 2.41 1.83; O -2.91 1.23 0.05; O 2.61 0.03 -1.81; O 3.12 -0.69 1.09", "formation_energy_eV": {"r²SCAN": 1.75, "HSE06": 1.78, "DD-PBE0": 2.47, "HISS": 2.73, "HSE06, relaxed": 1.88}, "of_which_the_images'_correction_in_r²SCAN_eV": 0.34}, {"charge": "+1", "starting_structures": "5, of which 2 gave electrons to the conduction band", "trapped_electrons": {"of_the_highest_filled_level": "In with 3 O has 39% (and gains 0.49 e)"}, "film's_change": {"furthest_move": "Ge by 0.92 Å", "move_over_0.5_Å": "1 Ge, 1 In and 2 O", "bonds_broken": "2 In–O", "bonds_made": "1 In–O and 1 Ge–O"}, "trapped_electrons'_Kohn–Sham_level_eV": {"r²SCAN": -0.28, "HSE06": -0.74, "DD-PBE0": -1.46, "HISS": -1.29, "HSE06, relaxed": -0.84}, "formation_energy_eV": {"r²SCAN": 3.14, "HSE06": 2.95, "DD-PBE0": 3.32, "HISS": 3.59, "HSE06, relaxed": 2.99}, "of_which_the_images'_correction_in_r²SCAN_eV": 0.07}, {"charge": "0", "starting_structures": "27, of which 3 gave electrons to the conduction band", "trapped_electrons": {"of_the_highest_filled_level": "Ge with 3 O has 15% (and gains 0.77 e), In with 3 O has 14% (and gains 0.44 e)", "closest_of_those_metals": "Ge–In at 2.79 Å, against 3.35 in the perfect film"}, "film's_change": {"furthest_move": "In by 0.37 Å"}, "atoms_within_3.5_Å_xyz": "Ge 1.58 0.26 -0.11; In -0.50 -0.33 1.65; In -1.97 0.26 -1.68; O 1.73 2.02 -0.50; O -1.10 2.12 -1.44; O 2.25 -0.24 -1.66; O 0.97 -2.66 -0.09; O -2.33 -1.71 -0.70; O -2.81 0.99 0.20; O -0.68 -0.98 -2.77; O 2.81 -0.45 1.04; O -0.44 2.45 1.78; O 0.87 -0.57 3.19", "trapped_electrons'_Kohn–Sham_level_eV": {"r²SCAN": -1.15, "HSE06": -1.85, "DD-PBE0": -2.6, "HISS": -2.56, "HSE06, relaxed": -1.91}, "formation_energy_eV": {"r²SCAN": 3.37, "HSE06": 3.22, "DD-PBE0": 3.25, "HISS": 3.64, "HSE06, relaxed": 3.22}, "a_lower_form_one_hop_away": {"hop": "the vacancy moves", "barrier_in_r²SCAN_eV": 1.31, "formation_energy_eV": {"r²SCAN": 3.29, "HSE06": 3.04, "DD-PBE0": 3.06, "HISS": 3.33, "HSE06, relaxed": 3.05}}}], "level_(+2/0)_from_the_conduction_edge_eV": {"r²SCAN": 0.81, "HSE06": 0.72, "DD-PBE0": 0.39, "HISS": 0.45, "HSE06, relaxed": 0.67}, "that_level_with_the_lower_forms_one_hop_away_eV": {"r²SCAN": 0.77, "HSE06": 0.63, "DD-PBE0": 0.3, "HISS": 0.3, "HSE06, relaxed": 0.59}, "stable_charge_at_the_conduction_edge,_before_any_hop": {"r²SCAN": "+2", "HSE06": "+2", "DD-PBE0": "+2", "HISS": "+2", "HSE06, relaxed": "+2"}, "those_methods_agree_on_it": true, "levels_with_every_charge_at_the_chosen_site_eV": {"(+2/+1)": {"r²SCAN": 1.4, "HSE06": 1.17, "DD-PBE0": 0.85, "HISS": 0.86, "HSE06, relaxed": 1.11}, "(+1/0)": {"r²SCAN": 0.23, "HSE06": 0.26, "DD-PBE0": -0.07, "HISS": 0.05, "HSE06, relaxed": 0.23}}, "correlation_energy_U_there,_the_second_electron's_level_less_the_first's_eV": {"r²SCAN": -1.17, "HSE06": -0.91, "DD-PBE0": -0.92, "HISS": -0.8, "HSE06, relaxed": -0.88}, "notes": ["At charge +1, in r²SCAN, the highest filled level lies over the conduction edge or within 0.6 eV of it, so in a larger cell the band may take its electrons."], "note_on_the_runs": "A run of rough relaxations has up to four, with the time of all and the steps of the longest.", "run_times": ["rough r²SCAN relaxations of a search, in our DFT code, 36 runs (154 to 155 atoms): 49 to 1,492 s each on 4 vCPUs (AMD EPYC, Intel Xeon).", "relaxations with a learned potential, and not DFT, 2 runs (154 atoms): 7 s each on one shared H100.", "r²SCAN relaxation and single point, in our DFT code, 5 runs (154 to 155 atoms): 197 to 946 s each on 8 vCPUs (AMD EPYC, Intel Xeon).", "single points in HSE06, DD-PBE0, HISS, with the search for lower states, in our DFT code, 2 runs (154 atoms): 586 to 619 s each on 16 vCPUs (AMD EPYC).", "HSE06 relaxation and single point, in our DFT code, 2 runs (154 atoms): 316 to 430 s each on 16 vCPUs (AMD EPYC).", "single points in HSE06, DD-PBE0, HISS, with the search for lower states, in our DFT code, 2 runs (154 to 155 atoms): 72 s each on one H100.", "HSE06 relaxation and single point, in our DFT code, 2 runs (154 to 155 atoms): 20 to 38 s each on one H100.", "the molecule O₂ in each method, in our DFT code (2 atoms): 46 s on one H200.", "r²SCAN force constants by finite differences, in our DFT code (155 atoms): 200 s on 8 vCPUs (AMD EPYC).", "single points in r²SCAN, HSE06, DD-PBE0, HISS, with the search for lower states, in our DFT code (155 atoms): 99 s on one H100.", "single points in HSE06, with the search for lower states, in our DFT code (155 atoms): 52 s on one H100."]}